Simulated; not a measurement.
{"formula": "Hg2TeSe", "space_group": "R3m", "property": "orbital make-up of the electronic states", "method": {"name": "r²SCAN+rVV10, with Löwdin's projections of the states", "program": "our DFT code", "known_error": "In our tests on 61 crystals, our DFT code and VASP agreed within 0.05 eV on a centre and 1 point on a share nine times in ten, but another choice of orbitals often changes a share by 10 to 60% of itself, and typically moves a centre by 0.1 eV, or by 0.3 for an early metal's d and 0.7 for a metal's p."}, "notes": ["Our DFT code projects the states on free atoms' orbitals, made orthogonal by Löwdin's method, and our own script averages over energy, so counts and shares are approximate.", "A shell's centre is the mean energy of the middle 80% of its filled states, over all its element's atoms, and its marks are the means around their 10% and 90% points. Its count includes its share of the bonds, so a formally empty shell has one too.", "Energies are from the Fermi level, and states are counted down to −17 eV. A shell may have gaps between its marks, so its centre is a mean and needn't be a level. Weight in a distant band can pull a mark far out, and the centre too.", "Densities of states are of both spins, and are converged to about 5%, except beside narrow peaks and in dips. Those at the Fermi level are averaged over about 0.1 eV, so beside a steep edge they take in its tail.", "The rest of the states lies in shells that aren't named, such as most elements' outer s, or in no orbital, as between the atoms. Most metals' empty p shells aren't projected on, so their neighbours' counts and shares take in part of that weight.", "These states are calculated without spin–orbit coupling, which would split Hg 5d, Se 4p and Te 5p."], "caution": "The crystal's structure or ground state is in some doubt; see the notes after the results.", "structure": {"cell": {"a": 4.484, "c": 21.947}, "sites": [["Hg", "3a", 0, 0, 0], ["Hg", "3a", 0, 0, 0.4906], ["Te", "3a", 0, 0, 0.6192], ["Se", "3a", 0, 0, 0.1208]], "relaxed_in": "r²SCAN+rVV10", "starting_structure": "a calculated one from the Materials Project"}, "values": {"filled_shells": {"Hg 5d": {"electrons_per_atom": 10.0, "centre_eV": -7.03, "lower_mark_eV": -7.4, "upper_mark_eV": -6.0}, "Te 5s": {"electrons_per_atom": 1.9, "centre_eV": -11.34, "lower_mark_eV": -11.8, "upper_mark_eV": -6.6}, "Te 5p": {"electrons_per_atom": 4.8, "centre_eV": -2.48, "lower_mark_eV": -6.3, "upper_mark_eV": -0.8}, "Se 4p": {"electrons_per_atom": 4.9, "centre_eV": -2.88, "lower_mark_eV": -6.5, "upper_mark_eV": -1.2}}, "states_at_the_fermi_level_per_eV_per_atom": 0.019, "mean_states_per_eV_per_atom_in_ranges_from_the_fermi_level": {"−1.5 to 0 eV": 0.49, "−0.3 to 0 eV": 0.1, "0 to 0.3 eV": 0.011, "0 to 1.5 eV": 0.099}, "shares_at_the_fermi_level_percent": {"Te 5p": 69, "Se 4p": 17, "Hg 5d": 9, "the rest": 4}, "states_at_the_fermi_level_per_eV_per_atom_of_its_element": {"Hg 5d": 0.003, "Te 5s": 0.0, "Te 5p": 0.051, "Se 4p": 0.012}}, "ground_state": {"method": "r²SCAN+rVV10", "program": "our DFT code", "energy_above_hull_meV_per_atom": 28, "magnetic_order": "none"}, "notes_on_the_results": {"notes": ["Within 1.5 eV of the Fermi level the density of states, per eV and atom and averaged over about 0.1 eV, is highest (0.95) at −1.40 eV. It stays above half of that from −2.98 to −0.88 eV, which reaches beyond those 1.5 eV. Within 1.5 eV of the Fermi level it is lowest (0.011) at +0.10 eV.", "The remaining notes are on the crystal's structure and ground state.", "Another structure of this formula, one from Alexandria in space group I-42d, lies 11 meV per atom below the crystal.", "The ground state's bands, in r²SCAN+rVV10, touch or overlap only slightly, and that functional can close a real gap."]}, "run_times": {"this_property": ["Our DFT code, r²SCAN+rVV10 single point with density of states (4 atoms, 9×9×9 k-mesh, 17×17×17 k-mesh for the density of states): 30 s on 16 vCPUs (AMD EPYC)."]}}